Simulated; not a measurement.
{"formula": "Ca4Te3S", "space_group": "P2/c", "property": "large polarons", "method": {"name": "r²SCAN+rVV10, by Fröhlich's model and Feynman's solution of it, from the band masses, the Born charges and the vibrations at Γ, with the response to a field in r²SCAN", "program": "dft", "known_error": "In our tests on six simple semiconductors and halides, the electrons' coupling lay within 20% of the value that follows from measurements in five (listed by Devreese, arXiv:cond-mat/0004497) and was half of it in CuCl (whose measured phonon we took from memory), and holes, edges of d or f bands and compounds of Pb, Bi or Po weren't tested."}, "notes": ["Spin–orbit coupling is left out. Where an edge is made of the levels of Te, other than s levels, it can change that carrier's mass severalfold, and the other values change with the mass.", "Masses are in electron masses, at the polar phonons' energy from each band edge, and α is the Fröhlich coupling. The model leaves out short-range forces, which can trap a carrier whatever its α.", "Here k is in the reciprocal vectors of the cell that is given.", "The remaining notes are on the crystal's structure and ground state.", "The gap in r²SCAN+rVV10 is typically 20 to 30% too narrow, by our tests.", "With spin–orbit coupling a gap in r²SCAN+rVV10 is usually too narrow, so it needn't be nearer the real one than the gap without."], "caution": "Some of these results are doubtful; see the notes after them.", "structure": {"cell": {"a": 7.588, "b": 8.762, "c": 7.561, "beta": 109.51}, "sites": [["Ca", "4g", 0.2569, 0.1373, 0.0126], ["Ca", "4g", 0.2701, 0.3855, 0.4957], ["Te", "2e", 0, 0.1262, 0.25], ["Te", "2e", 0, 0.6234, 0.25], ["Te", "2f", 0.5, 0.8733, 0.25], ["S", "2f", 0.5, 0.3797, 0.25]], "relaxed_in": "r²SCAN+rVV10", "starting_structure": "a calculated one from the Alexandria database"}, "values": {"electron_frohlich_coupling": null, "electron_polaron_binding_meV": null, "electron_polaron_mass_m_e": null, "hole_frohlich_coupling": 1.41, "hole_polaron_binding_meV": 42, "hole_polaron_mass_m_e": 0.58, "mean_longitudinal_polar_phonon_meV": 30}, "ground_state": {"method": "r²SCAN+rVV10", "program": "dft", "energy_above_hull_meV_per_atom": 45, "magnetic_order": "none"}, "notes_on_the_results": {"notes": ["ε∞ is 5.68 and ε₀ is 12.2, and 1/ε∞ − 1/ε₀, as a mean over directions, is 0.0938. The longitudinal polar modes that screen most lie between 18 and 33 meV.", "Electrons, at Γ: the conductivity mass is 0.37, and α uses ⟨√m⟩² = 0.42. Summed over the polar modes, α is 1.31, and with a mean phonon of 30 meV the length √(ħ/2mω) is 17.5 Å. The polaron is bound by 39.4 meV, and its mass is 0.49. With the band's anisotropy, the coupling is taken to add to the polaron's mass as α = 1.50 would in a round band. By direction and band, the masses run from about 0.27 to 1.3 or more, so one mass stands for them only roughly. None of these numbers for the electrons counts as a value, since in r²SCAN+rVV10 another valley at the zone-boundary point k = (0.5, 0, −0.5), or a flat stretch of the band, lies within 0.05 eV of their edge, and the model leaves that out.", "Holes, at Γ: the conductivity mass is 0.43, and α uses ⟨√m⟩² = 0.48. Summed over the polar modes, α is 1.41, and with a mean phonon of 30 meV the length √(ħ/2mω) is 16.4 Å. The polaron is bound by 42.3 meV, and its mass is 0.58. With the band's anisotropy, the coupling is taken to add to the polaron's mass as α = 1.66 would in a round band. By direction and band, the masses run from about 0.20 to 0.81 or more, so one mass stands for them only roughly."]}, "run_times": {"this_property": ["r²SCAN+rVV10 finite-difference Γ-point phonons with their ground state (16 atoms, 36 k-points): 5.1 min on 16 vCPUs (Intel Xeon).", "r²SCAN DFPT permittivity and Born charges with their ground state (16 atoms, 36 k-points, further k-points of its own for the field's response): 1.9 min on 16 vCPUs (Intel Xeon).", "r²SCAN+rVV10 single point with band energies, 3 runs (16 atoms, 3×3×3 k-mesh): from 14 s (bands at 15 k-points) to 58 s (bands at 105 k-points) on 16 vCPUs (Intel Xeon), summing to 87 s.", "Together these used 2.2 vCPU-hours."]}}